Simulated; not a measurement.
{"formula": "Fr3CoBr5", "space_group": "I4/mcm", "property": "relaxed structure and formation energy", "method": {"name": "r²SCAN+U+rVV10 (U = 2.3 eV on Co)", "program": "dft", "known_error": "On oxides and halides with a U in our tests, it missed measured formation enthalpies by 0.03 eV per atom and volumes by 2% on average."}, "notes": ["DFT took every step of the relaxation. No distortion of lower symmetry was looked for, except any that an order of spins or orbitals brings, so the crystal may be unstable against one.", "The values with spin–orbit coupling rest on a further run, with no atom moved and the spins started along c. All the others leave it out.", "The hull is built from a list of measured and predicted phases of these elements, in the same method. Most of those were relaxed by a learned potential and then loosely by DFT, which in a few left the potential's cell as it was.", "The energies of the metals with a U, and of O₂, F₂ and Cl₂, each have a shift that is fitted to measured formation enthalpies.", "A label such as Fr1 counts that element's sites, in the structure's order.", "The formation energy is relative to bcc Fr (a calculated form, as the solid has never been made), Co's fitted energy and solid Br₂.", "Our list of phases has no other structure of this formula, so none was compared.", "Nearly all the compounds of Fr from which the hull is built are copies of like elements' compounds, so a missing competing phase is likelier than usual.", "Francium has no stable isotope, so this crystal is radioactive.", "In our tests on five chlorides and bromides, the gap in r²SCAN with a U was up to 1.5 eV too narrow.", "With spin–orbit coupling a gap in r²SCAN+U+rVV10 is usually too narrow, so it needn't be nearer the real one than the gap without.", "r²SCAN+U+rVV10 can choose the wrong magnetic order, or give one to a crystal that really has none."], "caution": "Some of these results are doubtful; see the notes after them.", "structure": {"cell": {"a": 9.655, "c": 15.264}, "sites": [["Fr", "4a", 0, 0, 0.25], ["Fr", "8h", 0.1586, 0.6586, 0], ["Co", "4b", 0, 0.5, 0.25], ["Br", "4c", 0, 0, 0], ["Br", "16l", 0.1438, 0.6438, 0.3417]], "relaxed_in": "r²SCAN+U+rVV10 (U = 2.3 eV on Co)", "before_relaxation": {"source": "a guess, made by putting other elements into another crystal's structure, with its cell estimated from like compounds, by learned potentials and a fit to DFT's volumes", "space_group": "I4/mcm", "cell": {"a": 9.887, "c": 15.376}, "sites": [["Fr", "4a", 0, 0, 0.25], ["Fr", "8h", 0.1619, 0.6619, 0], ["Co", "4b", 0, 0.5, 0.25], ["Br", "4c", 0, 0, 0], ["Br", "16l", 0.1417, 0.6417, 0.342]]}}, "values": {"formation_energy_eV_per_atom": -1.594, "energy_above_hull_meV_per_atom": 2, "band_gap_eV": 3.1, "gap_is_direct": false, "least_direct_gap_eV": 3.14, "density_g_per_cm3": 5.26, "volume_Å3_per_atom": 39.52, "magnetic_order": "ferromagnetic", "kind_of_order_is_decided_in_this_method": false, "net_moment_μB_per_formula_unit": 3.0, "formation_energy_with_spin_orbit_eV_per_atom": -1.592, "band_gap_with_spin_orbit_eV": 2.93, "dimensions_of_bonding": 3, "is_polar": false, "nearest_neighbours_Å": {"Co–Br": 2.41, "Fr–Br": 3.62}, "neighbours": {"Fr1": "10 Br (2 at 3.82 and 8 at 3.96 Å)", "Fr2": "8 Br (2 at 3.62, 2 at 3.63 and 4 at 3.79 Å)", "Co": "4 Br at 2.41 Å [CoBr₄ tetrahedron]", "Br1": "6 Fr (4 at 3.63 and 2 at 3.82 Å)", "Br2": "1 Co at 2.41 Å and 5 Fr (1 at 3.62, 2 at 3.79 and 2 at 3.96 Å)"}, "lowest_mixture_of_other_formulas": [{"formula": "Fr2CoBr4", "space_group": "Pnma", "share_of_atoms": 0.778, "formation_energy_eV_per_atom": -1.482, "structure_is_by_analogy": true}, {"formula": "FrBr", "space_group": "Pm-3m", "share_of_atoms": 0.222, "formation_energy_eV_per_atom": -1.992, "structure_is_by_analogy": true}], "energy_above_that_mixture_meV_per_atom": 2}, "notes_on_the_results": {"notes": ["The lowest orders that were compared lie within 1 meV per magnetic atom of each other, so in this method the crystal would order only below about 10 K, if at all, unless other pairs of spins couple more strongly.", "The relaxed crystal is itself among the listed phases, one built by analogy with a form of Cs₃CoBr₅.", "The magnetic order is undecided, since the lowest states are too close to rank with confidence.", "The gap depends on the order: in r²SCAN+U+rVV10 and on the same k-points, another state, with opposed spins and no net moment, has a gap that is 0.08 eV wider.", "Occupations of the d shells' natural orbitals, out of 1 for each spin, with U = 2.3 eV on Co: Co, majority 1.00 × 5 and minority 0.99 × 2, 0.12 × 2, 0.11.", "The electrons with a U may settle in several states, and this is the lowest that a search found in this cell.", "The band gap runs from the top of the valence bands at Γ in the majority spin to the bottom of the conduction bands at the zone-boundary point k = (0, 0, 1) in the other. The least direct gap within one spin lies at the zone-boundary point k = (0, 0, 1). Here k is in the reciprocal axes of the conventional cell."]}, "run_times": {"relaxation_and_ground_state": ["r²SCAN+U+rVV10 single point, 8 runs (18 atoms): from 40 s (2×2×2 k-mesh, light settings) to 3.7 min (16 k-points, spin-polarised) on 4 vCPUs (Intel Xeon), summing to 15 min.", "r²SCAN+U+rVV10 single point, 5 runs (36 atoms, 4 k-points, spin-polarised, light settings): 40 to 75 s each on 16 vCPUs (Intel Xeon), summing to 5.2 min.", "r²SCAN+U+rVV10 search for the lowest filling of the orbitals, 2 runs (18 atoms, 9 k-points, spin-polarised, light settings): 63 s to 6.6 min each on 4 vCPUs (Intel Xeon).", "r²SCAN+U+rVV10 relaxation, 3 runs (18 atoms, spin-polarised): from 1.9 min (75 k-points, 2 steps) to 3.8 min (16 k-points, 8 steps) on 16 vCPUs (Intel Xeon), summing to 9.1 min.", "r²SCAN+U+rVV10 single point with band energies, 4 runs (18 atoms, spin-polarised): from 82 s (75 k-points, bands at 6 k-points) to 1.8 min (75 k-points, bands at 29 k-points) on 16 vCPUs (Intel Xeon), summing to 6.1 min.", "r²SCAN+U+rVV10+SOC single point with band energies, 2 runs (18 atoms, 2×2×2 k-mesh): 4.6 min (bands at 14 k-points) and 16 min (with a search for the band edges over many further k-points) on 16 vCPUs (Intel Xeon).", "Together these used 12 vCPU-hours."]}}